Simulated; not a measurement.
{"formula": "MgZn7O8", "space_group": "P3m1", "property": "a calculation that gave no result", "of": {"calculation": "a search for hops in a learned potential", "settings": {"ion": "O", "by": "interstitial"}}, "method": {"name": "a search for hops in a learned potential, for the crystal as relaxed in r²SCAN", "program": "UPET 0.3.1, and the DFT code"}, "notes": ["The remaining notes are on the crystal's structure and ground state.", "The gap of an oxide of Zn, Cd, In or tetravalent Sn in r²SCAN is often half the real one."], "structure": {"cell": {"a": 6.478, "c": 5.199}, "sites": [["Mg", "1a", 0, 0, 0], ["Zn", "1b", "1/3", "2/3", 0.4987], ["Zn", "3d", 0.5007, 0.4993, 0.998], ["Zn", "3d", 0.8332, 0.1668, 0.5005], ["O", "1a", 0, 0, 0.3792], ["O", "1b", "1/3", "2/3", 0.8799], ["O", "3d", 0.5001, 0.4999, 0.3796], ["O", "3d", 0.8342, 0.1658, 0.8809]], "relaxed_in": "r²SCAN", "starting_structure": "a calculated one from the Materials Project"}, "ground_state": {"method": "r²SCAN", "program": "dft", "energy_above_hull_meV_per_atom": 12, "magnetic_order": "none"}, "notes_on_the_results": {"notes": ["No barrier is given for interstitial O, since the learned potential PET-MAD lets the extra O bond to another, as a neutral atom would and an ion wouldn't, so it may have missed the ion's own hops. So DFT had no sound path to calculate. The search ran in the learned potential PET-MAD, in a supercell of 48 atoms that repeats every 8.3 Å, with the crystal's lattice held. The interstitial and its saddles were then relaxed again in a cell of 192 atoms (14.0 Å), whose energies are given. The potential has no notion of charge. The interstitial can rest in several forms. Form A is a pair of O atoms 1.51 Å apart that share one O1 site. Form B, which is 0.03 eV higher, is a pair of O atoms 1.51 Å apart that share one O4 site. Form C, which is 0.05 eV higher, is at (0.32, 0.09, 0.03), with 1 Zn at 1.91 Å, 1 Mg at 1.97 Å and 1 O at 1.49 Å. Form D, which is 0.05 eV higher, is at (0.04, 0.08, 0.51), with 2 Zn at 1.96 Å and 1 O at 1.47 Å. Energies are counted from the interstitial's lowest form. The interstitial's lowest hops are one from form A to form A, of 1.22 Å along a, with its saddle at 0.08 eV; one from form B to form C, in which 2 atoms move, but not in step, by 1.02 and 0.81 Å, at 0.12 eV; one from form A to form D, in which 2 atoms move together, by 0.91 and 0.82 Å, at 0.14 eV in the smaller cell; one from form C to form D, in which 2 atoms move together, by 2.53 and 0.91 Å, at 1.19 eV; one from form C to form D, in which 2 atoms move together, by 2.55 and 0.91 Å, at 1.20 eV. A saddle that is given only for the smaller cell couldn't be followed into the larger. Of 40 candidate hops, 34 were followed to a saddle, and 13 of those proved to be several hops in a row. The search dropped 3 of the 40 beforehand, for lying over about 5 eV halfway or for sliding to another resting place. As the potential relaxes them, without DFT, the hops that it followed to a saddle cross the crystal in the ab plane at 1.26 eV. That figure doesn't count as a value. Every barrier, place, length and energy here, but the perfect crystal's, comes from structures that the learned potential relaxed and DFT didn't. In the supercell the potential has 1.26 eV for the saddle that limits its own easiest path, and on the same structures, with no atom moved, a second potential, PET-OMat, has 1.00 eV."]}, "run_times": {"this_calculation": ["The learned potential PET-MAD, relaxations and nudged elastic bands for an interstitial's hops, then single points of the smaller cell in PET-OMat (49 atoms, at least 34 paths, minima and saddles relaxed again with 193 atoms): 3.7 h on 16 vCPUs (Intel Xeon)."]}}